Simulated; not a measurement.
{"formula": "RbTi2Cl7", "space_group": "P2_1/m", "property": "effective masses", "method": {"name": "r²SCAN+U+rVV10 without spin–orbit coupling or phonons, as the bare bands' conductivity masses, averaged over each edge's carriers at 300 K", "program": "The DFT code and BoltzTraP2 26.3.1"}, "notes": ["A carrier's mass is the harmonic mean over directions.", "The distance to the next band is the least at one k-point, among the states within 0.1 eV of the edge.", "The moments are held in their order, which a real crystal may have lost at 300 K. Another order, even of nearly the same energy, can halve or double a heavy mass.", "Values are capped at 50 mₑ. A heavier mass is only rough, and the interpolation's noise can make it far too light.", "These masses can depend strongly on the U, and with the same U two codes differed by a quarter in one of our tests. Real carriers in such a crystal may hop as small polarons, which are left out.", "Coordinates of k are in the reciprocal axes of the conventional cell.", "The remaining notes are on the crystal's structure and ground state.", "In our tests on five chlorides and bromides, the gap in r²SCAN with a U was up to 1.5 eV too narrow.", "r²SCAN+U+rVV10 can choose the wrong magnetic order, or give one to a crystal that really has none.", "A U can give moments to a compound with one d electron that really has none, as it does the metal SrVO₃, and VO₂, whose ions really pair."], "caution": "Some of these results are doubtful; see the notes after them.", "structure": {"cell": {"a": 6.205, "b": 11.609, "c": 7.067, "beta": 90.71}, "sites": [["Rb", "2e", 0.0594, 0.25, 0.3655], ["Ti", "4f", 0.4032, 0.1094, 0.8525], ["Cl", "2e", 0.1005, 0.25, 0.8661], ["Cl", "2e", 0.5569, 0.25, 0.6259], ["Cl", "2e", 0.5566, 0.25, 0.0897], ["Cl", "4f", 0.2428, 0.4991, 0.6242], ["Cl", "4f", 0.2632, 0.4992, 0.1197]], "relaxed_in": "r²SCAN+U+rVV10 (U = 1.4 eV on Ti)", "starting_structure": "a guess, made by putting other elements into another crystal's structure, and relaxing or resizing it with learned potentials"}, "values": {"electron_mass_mₑ": 15, "electron_masses_by_direction_mₑ": {"along c": 5.4, "along a": "over 50", "along b": "over 50"}, "electron_density_of_states_mass_mₑ": 12, "effective_density_of_conduction_states_at_300_K_per_cm3": 1e+21, "conduction_bottom_at": "zone-boundary point k = (0.5, 0.5, 0)", "distance_to_the_next_conduction_band_of_its_spin_eV": 0.13, "hole_mass_mₑ": "over 50", "hole_masses_by_direction_mₑ": {"along b": 44, "at 2° from a": "over 50", "at 2° from the normal to the ab plane": "over 50"}, "hole_density_of_states_mass_mₑ": 25, "effective_density_of_valence_states_at_300_K_per_cm3": 3.2e+21, "valence_top_at": "zone-boundary point k = (0, 0, 0.5)", "distance_to_the_next_valence_band_of_its_spin_eV": 0.01}, "ground_state": {"method": "r²SCAN+U+rVV10", "program": "dft", "energy_above_hull_meV_per_atom": 0, "magnetic_order": "antiferromagnetic"}, "notes_on_the_results": {"notes": ["The conduction band comes within 0.02 eV of its bottom at a point near k = (0.22, 0, 0) too.", "Electrons, whose edge lies at the zone-boundary point k = (0.5, 0.5, 0): 5.43 mₑ along c, 100 along a and 120 along b, with a harmonic mean of 14.8. Their band comes within 0.02 eV of that edge at a point near k = (0.22, 0, 0), where the gap counts as direct. Their density-of-states mass, with all bands and valleys, is 12.0 mₑ. At the edge's own wavevector, the next band of its spin lies 0.19 eV higher. Among the states within 0.1 eV of the edge, that vertical distance falls to about 0.13 eV.", "The valence band comes within 0.02 eV of its top at a point near k = (0.22, 0, 0) too.", "Holes, whose edge lies at the zone-boundary point k = (0, 0, 0.5): 44.4 mₑ along b, 120 at 2° from a and 1500 at 2° from the normal to the ab plane, with a harmonic mean of 96. Their band comes within 0.02 eV of that edge at a point near k = (0.22, 0, 0), where the gap counts as direct. Their density-of-states mass, with all bands and valleys, is 25.2 mₑ. At the edge's own wavevector, the next band of its spin lies 0.04 eV lower. Among the states within 0.1 eV of the edge, that vertical distance falls to about 0.01 eV.", "HSE06 puts the conduction bottom at Γ, so the electrons' masses may differ from these.", "HSE06 puts the valence top at Γ, so the holes' masses may differ from these."], "on_the_method": {"known_error": "We have no test on magnets or on bands as narrow as its electrons' and holes', whose masses depend strongly on the functional and the U, and whose real carriers often hop as small polarons."}}, "run_times": {"this_property": ["r²SCAN+U+rVV10 single point with band energies, 4 runs (20 atoms, 72 k-points, spin-polarised): from 92 s (bands at 38 k-points) to 4.9 min (bands at 320 k-points) on 16 vCPUs, summing to 9.8 min.", "BoltzTraP2, band interpolation and Boltzmann transport (20 atoms, 12 bands, 94 irreducible k-points): 3 s on 4 vCPUs (Intel Xeon).", "Together these used 2.6 vCPU-hours."]}}